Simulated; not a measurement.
{"material": "amorphous Al₀.₆Y₀.₄O₁.₅ on GaN", "family": "amorphous insulators on GaN and silicon carbide", "design": {"channel": "GaN", "host": "Al", "guest": "Y", "share": 0.4, "nitrogen": 0}, "what": "one periodic stack of amorphous Al₀.₆Y₀.₄O₁.₅ and GaN(0001), with two interfaces", "formula": "Al29Ga120Y19H18N120O81", "method": "Quenched from the melt with the learned potential PET-MAD, and partly relaxed in r²SCAN with the channel's inner planes held. The barriers use this stack's line-up, HSE06 edges for the channel, and dielectric-dependent PBE0 edges for the vibrating glass. The channel is two mirrored halves, whose backs are capped with hydrogen and face each other across a gap.", "check_against_measurements": {"summary": "Barriers for holes were compared with 18 photoemission values from three groups, mostly of simple oxides on GaN. A change of insulator within one group's values was 0.63 eV off, against 1.03 eV for predicting no change, but among the metal oxides alone it was hardly better than predicting no change. Barriers for electrons failed the same check (1.6 eV off, no better than no change), and oxynitrides, the interface's own dipole and the other properties are unchecked.", "properties": {"barrier for holes": {"bar": "missed, with an error in a change of 0.63 eV, where 0.5 was allowed and predicting no change gives 1.03", "least_change_taken_as_resolved": "0.65 eV"}}, "failed": {"barrier for electrons": "an error in a change of 1.63 eV, against a bar of 0.50 and 1.60 for predicting no change"}}, "known_limit": "Against 12 measured cases on GaN and SiC, ten of this method's conduction edges were within about 0.8 eV, as often high as low. MgO's was about 3 eV too low, and that of an oxide of Al and Ti 1.5 eV too high. So a change in the barrier for electrons between insulators was no better than predicting none.", "caveats": ["By our own rule, a cell is partly crystallised if its cations' strongest Bragg peak is over half a perfect crystal's. Glassy ones have 0.15 to 0.4 of it, and some lie between.", "The hybrid's gaps of these glasses can miss those of real films by about 2 eV either way. Silica's is 9.9 eV against a measured 8.9 (Afanas'ev and Stesmans, 2000), and MgO's barriers on GaN are 2.3 eV for holes and 0.1 for electrons, against a measured 1.2 and 2.8 (Supardan and colleagues, 2019)."], "against_photoemission": "This very pair wasn't compared. In the check's Al₂O₃ on GaN, the insulator's conduction edge over the channel's valence edge is 0.13 eV above the median of 3 series of measurements (whose values span 0.8 eV), and the barrier for holes is within 0.1 eV of the median of 2 series of measurements (whose values span 0.8 eV). In the check's Al₀.₆₄Ti₀.₃₆O₁.₆₈ on GaN, the insulator's conduction edge over the channel's valence edge is 1.55 eV above one group's measured value, and the barrier for holes is 0.66 eV above one group's measured value. This design may miss by another amount.", "quench_ps": 13.8, "partly_crystallised": false, "strongest_bragg_peak_of_the_cations": 0.243, "barriers_ev": {"electrons": 2.323, "holes": 1.156}, "r2scan_gap_at_one_k_point_ev": 2.256, "largest_force_left_ev_angstrom": 0.082, "structure_from_learned_potential": {"lattice_angstrom": [[9.567, 5.524, 0.0], [-9.567, 5.524, 0.0], [0.0, 0.0, 47.126]], "sites_fractional": [["Ga", 0.9978, 0.5033, 0.5961], ["Ga", 0.1682, 0.8395, 0.5952], ["Ga", 0.0039, 0.0035, 0.5918], ["Ga", 0.1661, 0.3376, 0.5942], ["Ga", 0.3375, 0.6689, 0.5953], ["Ga", 0.3362, 0.1676, 0.5965], ["Ga", 0.4992, 0.4994, 0.596], ["Ga", 0.6712, 0.8345, 0.5929], ["Ga", 0.5044, 0.0009, 0.5974], ["Ga", 0.668, 0.3376, 0.5942], ["Ga", 0.8339, 0.6747, 0.5934], ["Ga", 0.8357, 0.172, 0.5945], ["N", 0.1691, 0.669, 0.5832], ["N", 0.3394, 0.0029, 0.5824], ["N", 0.1722, 0.1713, 0.5815], ["N", 0.3348, 0.503, 0.5819], ["N", 0.5024, 0.8348, 0.5817], ["N", 0.5004, 0.3339, 0.5815], ["N", 0.6635, 0.6648, 0.5807], ["N", 0.835, 0.0039, 0.5806], ["N", 0.6668, 0.1697, 0.5825], ["N", 0.8336, 0.5048, 0.5816], ["N", 0.0023, 0.8363, 0.5802], ["N", 1.0, 0.3402, 0.581], ["Ga", 0.1669, 0.6667, 0.5409], ["Ga", 0.3348, 0.0009, 0.5408], ["Ga", 0.1685, 0.1678, 0.54], ["Ga", 0.3339, 0.5006, 0.5403], ["Ga", 0.4999, 0.8337, 0.5403], ["Ga", 0.4997, 0.3332, 0.5403], ["Ga", 0.6656, 0.6656, 0.5397], ["Ga", 0.8333, 0.0007, 0.5395], ["Ga", 0.6661, 0.1665, 0.5405], ["Ga", 0.8336, 0.5003, 0.5401], ["Ga", 0.0005, 0.8334, 0.5393], ["Ga", 0.0, 0.3346, 0.54], ["N", 0.0, 0.5, 0.5267], ["N", 0.1667, 0.8333, 0.5267], ["N", 0.0, 0.0, 0.5267], ["N", 0.1667, 0.3333, 0.5267], ["N", 0.3333, 0.6667, 0.5267], ["N", 0.3333, 0.1667, 0.5267], ["N", 0.5, 0.5, 0.5267], ["N", 0.6667, 0.8333, 0.5267], ["N", 0.5, 0.0, 0.5267], ["N", 0.6667, 0.3333, 0.5267], ["N", 0.8333, 0.6667, 0.5267], ["N", 0.8333, 0.1667, 0.5267], ["Ga", 0.0, 0.5, 0.4851], ["Ga", 0.1667, 0.8333, 0.4851], ["Ga", 0.0, 0.0, 0.4851], ["Ga", 0.1667, 0.3333, 0.4851], ["Ga", 0.3333, 0.6667, 0.4851], ["Ga", 0.3333, 0.1667, 0.4851], ["Ga", 0.5, 0.5, 0.4851], ["Ga", 0.6667, 0.8333, 0.4851], ["Ga", 0.5, 0.0, 0.4851], ["Ga", 0.6667, 0.3333, 0.4851], ["Ga", 0.8333, 0.6667, 0.4851], ["Ga", 0.8333, 0.1667, 0.4851], ["N", 0.1667, 0.6667, 0.4716], ["N", 0.3333, 1.0, 0.4716], ["N", 0.1667, 0.1667, 0.4716], ["N", 0.3333, 0.5, 0.4716], ["N", 0.5, 0.8333, 0.4716], ["N", 0.5, 0.3333, 0.4716], ["N", 0.6667, 0.6667, 0.4716], ["N", 0.8333, 1.0, 0.4716], ["N", 0.6667, 0.1667, 0.4716], ["N", 0.8333, 0.5, 0.4716], ["N", 0.0, 0.8333, 0.4716], ["N", 1.0, 0.3333, 0.4716], ["Ga", 0.1667, 0.6667, 0.43], ["Ga", 0.3333, 1.0, 0.43], ["Ga", 0.1667, 0.1667, 0.43], ["Ga", 0.3333, 0.5, 0.43], ["Ga", 0.5, 0.8333, 0.43], ["Ga", 0.5, 0.3333, 0.43], ["Ga", 0.6667, 0.6667, 0.43], ["Ga", 0.8333, 1.0, 0.43], ["Ga", 0.6667, 0.1667, 0.43], ["Ga", 0.8333, 0.5, 0.43], ["Ga", 0.0, 0.8333, 0.43], ["Ga", 1.0, 0.3333, 0.43], ["N", 0.0, 0.5, 0.4165], ["N", 0.1667, 0.8333, 0.4165], ["N", 0.0, 0.0, 0.4165], ["N", 0.1667, 0.3333, 0.4165], ["N", 0.3333, 0.6667, 0.4165], ["N", 0.3333, 0.1667, 0.4165], ["N", 0.5, 0.5, 0.4165], ["N", 0.6667, 0.8333, 0.4165], ["N", 0.5, 0.0, 0.4165], ["N", 0.6667, 0.3333, 0.4165], ["N", 0.8333, 0.6667, 0.4165], ["N", 0.8333, 0.1667, 0.4165], ["Ga", 0.0, 0.5, 0.3749], ["Ga", 0.1667, 0.8333, 0.3749], ["Ga", 0.0, 0.0, 0.3749], ["Ga", 0.1667, 0.3333, 0.3749], ["Ga", 0.3333, 0.6667, 0.3749], ["Ga", 0.3333, 0.1667, 0.3749], ["Ga", 0.5, 0.5, 0.3749], ["Ga", 0.6667, 0.8333, 0.3749], ["Ga", 0.5, 0.0, 0.3749], ["Ga", 0.6667, 0.3333, 0.3749], ["Ga", 0.8333, 0.6667, 0.3749], ["Ga", 0.8333, 0.1667, 0.3749], ["N", 0.1667, 0.6667, 0.3613], ["N", 0.3333, 1.0, 0.3613], ["N", 0.1667, 0.1667, 0.3613], ["N", 0.3333, 0.5, 0.3613], ["N", 0.5, 0.8333, 0.3613], ["N", 0.5, 0.3333, 0.3613], ["N", 0.6667, 0.6667, 0.3613], ["N", 0.8333, 1.0, 0.3613], ["N", 0.6667, 0.1667, 0.3613], ["N", 0.8333, 0.5, 0.3613], ["N", 0.0, 0.8333, 0.3613], ["N", 1.0, 0.3333, 0.3613], ["H", 0.3333, 1.0, 0.3397], ["H", 0.1667, 0.1667, 0.3397], ["H", 0.3333, 0.5, 0.3397], ["H", 0.5, 0.8333, 0.3397], ["H", 0.6667, 0.6667, 0.3397], ["H", 0.6667, 0.1667, 0.3397], ["H", 0.8333, 0.5, 0.3397], ["H", 0.0, 0.8333, 0.3397], ["H", 1.0, 0.3333, 0.3397], ["Ga", 0.0012, 0.5022, 0.0029], ["Ga", 0.1697, 0.8355, 0.0004], ["Ga", 0.9986, 0.996, 0.9985], ["Ga", 0.1615, 0.3294, 0.0011], ["Ga", 0.3304, 0.6668, 0.0], ["Ga", 0.3353, 0.1676, 0.9992], ["Ga", 0.4916, 0.4996, 0.9988], ["Ga", 0.6617, 0.8296, 0.9983], ["Ga", 0.503, 0.0036, 0.0006], ["Ga", 0.6722, 0.3403, 0.0021], ["Ga", 0.8348, 0.6665, 0.001], ["Ga", 0.8351, 0.168, 0.9995], ["N", 0.1673, 0.6697, 0.0145], ["N", 0.3359, 0.0033, 0.0136], ["N", 0.1675, 0.1644, 0.0129], ["N", 0.3277, 0.4992, 0.014], ["N", 0.4973, 0.8344, 0.0131], ["N", 0.5, 0.3352, 0.0125], ["N", 0.6631, 0.6632, 0.0128], ["N", 0.8314, 0.9985, 0.012], ["N", 0.6691, 0.1693, 0.0137], ["N", 0.8357, 0.5021, 0.0156], ["N", 0.0029, 0.8341, 0.0138], ["N", 0.9974, 0.3325, 0.0147], ["Ga", 0.1674, 0.6676, 0.0556], ["Ga", 0.3337, 0.0006, 0.0551], ["Ga", 0.1667, 0.1658, 0.0547], ["Ga", 0.3328, 0.5001, 0.0551], ["Ga", 0.4998, 0.8334, 0.0548], ["Ga", 0.4995, 0.3338, 0.0547], ["Ga", 0.6659, 0.6661, 0.0545], ["Ga", 0.8331, 0.9996, 0.0542], ["Ga", 0.6674, 0.1669, 0.0552], ["Ga", 0.8338, 0.5006, 0.0562], ["Ga", 0.0007, 0.8337, 0.055], ["Ga", 0.9995, 0.3328, 0.0557], ["N", 0.0, 0.5, 0.0687], ["N", 0.1667, 0.8333, 0.0687], ["N", 0.0, 0.0, 0.0687], ["N", 0.1667, 0.3333, 0.0687], ["N", 0.3333, 0.6667, 0.0687], ["N", 0.3333, 0.1667, 0.0687], ["N", 0.5, 0.5, 0.0687], ["N", 0.6667, 0.8333, 0.0687], ["N", 0.5, 0.0, 0.0687], ["N", 0.6667, 0.3333, 0.0687], ["N", 0.8333, 0.6667, 0.0687], ["N", 0.8333, 0.1667, 0.0687], ["Ga", 0.0, 0.5, 0.1102], ["Ga", 0.1667, 0.8333, 0.1102], ["Ga", 0.0, 0.0, 0.1102], ["Ga", 0.1667, 0.3333, 0.1102], ["Ga", 0.3333, 0.6667, 0.1102], ["Ga", 0.3333, 0.1667, 0.1102], ["Ga", 0.5, 0.5, 0.1102], ["Ga", 0.6667, 0.8333, 0.1102], ["Ga", 0.5, 0.0, 0.1102], ["Ga", 0.6667, 0.3333, 0.1102], ["Ga", 0.8333, 0.6667, 0.1102], ["Ga", 0.8333, 0.1667, 0.1102], ["N", 0.1667, 0.6667, 0.1238], ["N", 0.3333, 1.0, 0.1238], ["N", 0.1667, 0.1667, 0.1238], ["N", 0.3333, 0.5, 0.1238], ["N", 0.5, 0.8333, 0.1238], ["N", 0.5, 0.3333, 0.1238], ["N", 0.6667, 0.6667, 0.1238], ["N", 0.8333, 1.0, 0.1238], ["N", 0.6667, 0.1667, 0.1238], ["N", 0.8333, 0.5, 0.1238], ["N", 0.0, 0.8333, 0.1238], ["N", 1.0, 0.3333, 0.1238], ["Ga", 0.1667, 0.6667, 0.1653], ["Ga", 0.3333, 1.0, 0.1653], ["Ga", 0.1667, 0.1667, 0.1653], ["Ga", 0.3333, 0.5, 0.1653], ["Ga", 0.5, 0.8333, 0.1653], ["Ga", 0.5, 0.3333, 0.1653], ["Ga", 0.6667, 0.6667, 0.1653], ["Ga", 0.8333, 1.0, 0.1653], ["Ga", 0.6667, 0.1667, 0.1653], ["Ga", 0.8333, 0.5, 0.1653], ["Ga", 0.0, 0.8333, 0.1653], ["Ga", 1.0, 0.3333, 0.1653], ["N", 0.0, 0.5, 0.1789], ["N", 0.1667, 0.8333, 0.1789], ["N", 0.0, 0.0, 0.1789], ["N", 0.1667, 0.3333, 0.1789], ["N", 0.3333, 0.6667, 0.1789], ["N", 0.3333, 0.1667, 0.1789], ["N", 0.5, 0.5, 0.1789], ["N", 0.6667, 0.8333, 0.1789], ["N", 0.5, 0.0, 0.1789], ["N", 0.6667, 0.3333, 0.1789], ["N", 0.8333, 0.6667, 0.1789], ["N", 0.8333, 0.1667, 0.1789], ["Ga", 0.0, 0.5, 0.2204], ["Ga", 0.1667, 0.8333, 0.2204], ["Ga", 0.0, 0.0, 0.2204], ["Ga", 0.1667, 0.3333, 0.2204], ["Ga", 0.3333, 0.6667, 0.2204], ["Ga", 0.3333, 0.1667, 0.2204], ["Ga", 0.5, 0.5, 0.2204], ["Ga", 0.6667, 0.8333, 0.2204], ["Ga", 0.5, 0.0, 0.2204], ["Ga", 0.6667, 0.3333, 0.2204], ["Ga", 0.8333, 0.6667, 0.2204], ["Ga", 0.8333, 0.1667, 0.2204], ["N", 0.1667, 0.6667, 0.234], ["N", 0.3333, 1.0, 0.234], ["N", 0.1667, 0.1667, 0.234], ["N", 0.3333, 0.5, 0.234], ["N", 0.5, 0.8333, 0.234], ["N", 0.5, 0.3333, 0.234], ["N", 0.6667, 0.6667, 0.234], ["N", 0.8333, 1.0, 0.234], ["N", 0.6667, 0.1667, 0.234], ["N", 0.8333, 0.5, 0.234], ["N", 0.0, 0.8333, 0.234], ["N", 1.0, 0.3333, 0.234], ["H", 0.3333, 1.0, 0.2557], ["H", 0.1667, 0.1667, 0.2557], ["H", 0.3333, 0.5, 0.2557], ["H", 0.5, 0.8333, 0.2557], ["H", 0.6667, 0.6667, 0.2557], ["H", 0.6667, 0.1667, 0.2557], ["H", 0.8333, 0.5, 0.2557], ["H", 0.0, 0.8333, 0.2557], ["H", 1.0, 0.3333, 0.2557], ["O", 0.8927, 0.3737, 0.9188], ["Y", 0.1771, 0.691, 0.657], ["Al", 0.5066, 0.3293, 0.6491], ["O", 0.7604, 0.1222, 0.7877], ["Al", 0.8231, 0.5342, 0.6466], ["Al", 0.8676, 0.5242, 0.9416], ["O", 0.7484, 0.9603, 0.7314], ["O", 0.93, 0.8412, 0.6799], ["O", 0.3375, 0.313, 0.9081], ["Al", 0.6768, 0.1973, 0.9475], ["Y", 0.8982, 0.8082, 0.9276], ["O", 0.8076, 0.538, 0.6829], ["O", 0.298, 0.6405, 0.961], ["O", 0.5377, 0.9806, 0.6354], ["O", 0.4402, 0.9421, 0.8552], ["O", 0.5875, 0.4891, 0.8646], ["O", 0.2122, 0.8505, 0.6874], ["O", 0.3588, 0.6834, 0.6366], ["O", 0.8321, 0.2, 0.9598], ["Al", 0.0057, 0.3558, 0.9449], ["Al", 0.3882, 0.8827, 0.8914], ["O", 0.973, 0.9121, 0.8316], ["Y", 0.38, 0.4689, 0.877], ["Al", 0.9982, 0.162, 0.6471], ["O", 0.8554, 0.6539, 0.9634], ["O", 0.2658, 0.8434, 0.7457], ["O", 0.3571, 0.1734, 0.636], ["Y", 0.0738, 0.544, 0.8858], ["Y", 0.2282, 0.201, 0.8058], ["O", 0.4642, 0.6142, 0.9149], ["Y", 0.3585, 0.7503, 0.7757], ["O", 0.9438, 0.7022, 0.7886], ["O", 0.9118, 0.4119, 0.7662], ["O", 0.3281, 0.9859, 0.9083], ["Al", 0.9693, 0.8659, 0.7948], ["O", 0.1193, 0.1875, 0.6751], ["Al", 0.7158, 0.9759, 0.8877], ["O", 0.1136, 0.2957, 0.963], ["O", 0.5196, 0.0474, 0.9608], ["O", 0.0095, 0.5064, 0.9632], ["Al", 0.5261, 0.8216, 0.6476], ["O", 0.8567, 0.1827, 0.633], ["Y", 0.2661, 0.0422, 0.7501], ["Y", 0.3052, 0.3912, 0.668], ["Al", 0.1803, 0.6889, 0.9409], ["O", 0.7556, 0.8761, 0.9113], ["O", 0.3046, 0.6402, 0.8168], ["Al", 0.7537, 0.5476, 0.8795], ["O", 0.6175, 0.2251, 0.9144], ["O", 0.5198, 0.1043, 0.8076], ["O", 0.825, 0.4407, 0.8709], ["O", 0.4479, 0.7186, 0.7338], ["O", 0.7365, 0.5334, 0.9172], ["O", 0.6594, 0.3559, 0.7358], ["O", 0.8597, 0.7319, 0.8746], ["Y", 0.9791, 0.0935, 0.7117], ["Al", 0.6125, 0.8009, 0.716], ["O", 0.3387, 0.151, 0.958], ["Al", 0.2163, 0.4623, 0.8251], ["O", 0.352, 0.4098, 0.8287], ["O", 0.3295, 0.4554, 0.7112], ["O", 0.5493, 0.9047, 0.9053], ["Al", 0.7631, 0.2869, 0.8912], ["Al", 0.3701, 0.0014, 0.8277], ["O", 0.269, 0.8533, 0.806], ["O", 0.8264, 0.6872, 0.6327], ["O", 0.1678, 0.8522, 0.6335], ["Al", 0.0463, 0.3622, 0.771], ["Y", 0.5723, 0.4743, 0.8158], ["O", 0.9812, 0.1938, 0.7528], ["O", 0.6805, 0.6791, 0.7129], ["Al", 0.8214, 0.0399, 0.7652], ["O", 0.4274, 0.4577, 0.9612], ["Al", 0.8445, 0.6942, 0.7021], ["O", 0.9948, 0.0034, 0.6312], ["Al", 0.6611, 0.748, 0.7883], ["Al", 0.3261, 0.5194, 0.9405], ["O", 0.1166, 0.0118, 0.7806], ["Al", 0.3532, 0.0051, 0.9447], ["Y", 0.1593, 0.1559, 0.9341], ["O", 0.1413, 0.3255, 0.6324], ["O", 0.0044, 0.9783, 0.9602], ["Y", 0.6407, 0.0067, 0.8258], ["O", 0.1121, 0.3235, 0.8018], ["O", 0.1844, 0.4598, 0.8614], ["O", 0.1461, 0.7399, 0.8594], ["O", 0.6734, 0.3677, 0.635], ["O", 0.9777, 0.5343, 0.6351], ["O", 0.573, 0.5799, 0.773], ["O", 0.8536, 0.0193, 0.6703], ["Al", 0.8414, 0.8619, 0.6504], ["O", 0.6963, 0.3573, 0.9624], ["O", 0.0205, 0.6599, 0.9222], ["Y", 0.1142, 0.9173, 0.8675], ["O", 0.461, 0.3354, 0.6842], ["O", 0.1956, 0.5193, 0.7577], ["O", 0.2244, 0.8452, 0.9615], ["O", 0.764, 0.144, 0.8755], ["O", 0.2715, 0.7191, 0.9077], ["O", 0.5702, 0.8562, 0.6832], ["Y", 0.6651, 0.2524, 0.7763], ["Al", 0.8066, 0.8087, 0.8477], ["O", 0.7324, 0.4246, 0.8038], ["O", 0.1506, 0.0452, 0.7156], ["Y", 0.1696, 0.0021, 0.668], ["O", 0.1597, 0.4454, 0.9214], ["O", 0.4779, 0.4631, 0.6343], ["O", 0.6983, 0.6965, 0.8212], ["O", 0.2735, 0.0797, 0.8384], ["O", 0.1654, 0.6032, 0.7037], ["O", 0.8586, 0.256, 0.6982], ["Y", 0.5267, 0.3678, 0.9314], ["Al", 0.1826, 0.6976, 0.8261], ["O", 0.0402, 0.5381, 0.8159], ["Y", 0.5193, 0.4474, 0.7331], ["Al", 0.5829, 0.7876, 0.9264], ["Al", 0.2822, 0.57, 0.725], ["O", 0.6754, 0.821, 0.6327], ["O", 0.0585, 0.9923, 0.9037], ["Y", 0.8691, 0.435, 0.7186], ["Y", 0.7155, 0.1014, 0.6704], ["Al", 0.9113, 0.5348, 0.7944], ["O", 0.7224, 0.9037, 0.8549], ["Al", 0.1507, 0.7509, 0.7185], ["O", 0.3936, 0.2578, 0.7712], ["O", 0.832, 0.8932, 0.7798], ["O", 0.6227, 0.7954, 0.9615], ["O", 0.9697, 0.6802, 0.7235], ["O", 0.5714, 0.8407, 0.7928]]}, "structure_after_r2scan": {"lattice_angstrom": [[9.567, 5.524, 0.0], [-9.567, 5.524, 0.0], [0.0, 0.0, 47.126]], "sites_fractional": [["Ga", 0.999, 0.5028, 0.5962], ["Ga", 0.1694, 0.8378, 0.5956], ["Ga", 0.005, 0.0024, 0.5925], ["Ga", 0.1671, 0.3356, 0.5952], ["Ga", 0.3396, 0.6681, 0.5956], ["Ga", 0.3376, 0.1657, 0.5961], ["Ga", 0.4997, 0.4976, 0.5965], ["Ga", 0.6731, 0.8341, 0.5936], ["Ga", 0.5057, 0.9998, 0.598], ["Ga", 0.6697, 0.3372, 0.5944], ["Ga", 0.8349, 0.6737, 0.5943], ["Ga", 0.8376, 0.171, 0.5956], ["N", 0.1707, 0.6679, 0.5832], ["N", 0.3406, 0.001, 0.5824], ["N", 0.173, 0.17, 0.5817], ["N", 0.3355, 0.5013, 0.5823], ["N", 0.5045, 0.8344, 0.582], ["N", 0.502, 0.3332, 0.5815], ["N", 0.6646, 0.6639, 0.5812], ["N", 0.8366, 0.0034, 0.581], ["N", 0.6688, 0.1688, 0.583], ["N", 0.8349, 0.5047, 0.5817], ["N", 0.003, 0.8351, 0.5806], ["N", 0.0015, 0.3391, 0.5815], ["Ga", 0.1672, 0.6666, 0.541], ["Ga", 0.335, 0.0005, 0.5409], ["Ga", 0.1684, 0.1677, 0.5403], ["Ga", 0.3338, 0.5003, 0.5406], ["Ga", 0.5003, 0.8338, 0.5405], ["Ga", 0.4999, 0.3333, 0.5404], ["Ga", 0.6658, 0.6656, 0.5401], ["Ga", 0.8335, 0.0007, 0.5398], ["Ga", 0.6664, 0.1664, 0.5409], ["Ga", 0.8337, 0.5006, 0.5402], ["Ga", 0.0005, 0.8333, 0.5397], ["Ga", 0.0002, 0.3344, 0.5404], ["N", 0.0, 0.5, 0.5267], ["N", 0.1667, 0.8333, 0.5267], ["N", 0.0, 0.0, 0.5267], ["N", 0.1667, 0.3333, 0.5267], ["N", 0.3333, 0.6667, 0.5267], ["N", 0.3333, 0.1667, 0.5267], ["N", 0.5, 0.5, 0.5267], ["N", 0.6667, 0.8333, 0.5267], ["N", 0.5, 0.0, 0.5267], ["N", 0.6667, 0.3333, 0.5267], ["N", 0.8333, 0.6667, 0.5267], ["N", 0.8333, 0.1667, 0.5267], ["Ga", 0.0, 0.5, 0.4851], ["Ga", 0.1667, 0.8333, 0.4851], ["Ga", 0.0, 0.0, 0.4851], ["Ga", 0.1667, 0.3333, 0.4851], ["Ga", 0.3333, 0.6667, 0.4851], ["Ga", 0.3333, 0.1667, 0.4851], ["Ga", 0.5, 0.5, 0.4851], ["Ga", 0.6667, 0.8333, 0.4851], ["Ga", 0.5, 0.0, 0.4851], ["Ga", 0.6667, 0.3333, 0.4851], ["Ga", 0.8333, 0.6667, 0.4851], ["Ga", 0.8333, 0.1667, 0.4851], ["N", 0.1667, 0.6667, 0.4716], ["N", 0.3333, 1.0, 0.4716], ["N", 0.1667, 0.1667, 0.4716], ["N", 0.3333, 0.5, 0.4716], ["N", 0.5, 0.8333, 0.4716], ["N", 0.5, 0.3333, 0.4716], ["N", 0.6667, 0.6667, 0.4716], ["N", 0.8333, 1.0, 0.4716], ["N", 0.6667, 0.1667, 0.4716], ["N", 0.8333, 0.5, 0.4716], ["N", 0.0, 0.8333, 0.4716], ["N", 1.0, 0.3333, 0.4716], ["Ga", 0.1667, 0.6667, 0.43], ["Ga", 0.3333, 1.0, 0.43], ["Ga", 0.1667, 0.1667, 0.43], ["Ga", 0.3333, 0.5, 0.43], ["Ga", 0.5, 0.8333, 0.43], ["Ga", 0.5, 0.3333, 0.43], ["Ga", 0.6667, 0.6667, 0.43], ["Ga", 0.8333, 1.0, 0.43], ["Ga", 0.6667, 0.1667, 0.43], ["Ga", 0.8333, 0.5, 0.43], ["Ga", 0.0, 0.8333, 0.43], ["Ga", 1.0, 0.3333, 0.43], ["N", 0.0, 0.5, 0.4165], ["N", 0.1667, 0.8333, 0.4165], ["N", 0.0, 0.0, 0.4165], ["N", 0.1667, 0.3333, 0.4165], ["N", 0.3333, 0.6667, 0.4165], ["N", 0.3333, 0.1667, 0.4165], ["N", 0.5, 0.5, 0.4165], ["N", 0.6667, 0.8333, 0.4165], ["N", 0.5, 0.0, 0.4165], ["N", 0.6667, 0.3333, 0.4165], ["N", 0.8333, 0.6667, 0.4165], ["N", 0.8333, 0.1667, 0.4165], ["Ga", 0.0, 0.5, 0.3749], ["Ga", 0.1667, 0.8333, 0.3749], ["Ga", 0.0, 0.0, 0.3749], ["Ga", 0.1667, 0.3333, 0.3749], ["Ga", 0.3333, 0.6667, 0.3749], ["Ga", 0.3333, 0.1667, 0.3749], ["Ga", 0.5, 0.5, 0.3749], ["Ga", 0.6667, 0.8333, 0.3749], ["Ga", 0.5, 0.0, 0.3749], ["Ga", 0.6667, 0.3333, 0.3749], ["Ga", 0.8333, 0.6667, 0.3749], ["Ga", 0.8333, 0.1667, 0.3749], ["N", 0.1667, 0.6667, 0.3613], ["N", 0.3333, 1.0, 0.3613], ["N", 0.1667, 0.1667, 0.3613], ["N", 0.3333, 0.5, 0.3613], ["N", 0.5, 0.8333, 0.3613], ["N", 0.5, 0.3333, 0.3613], ["N", 0.6667, 0.6667, 0.3613], ["N", 0.8333, 1.0, 0.3613], ["N", 0.6667, 0.1667, 0.3613], ["N", 0.8333, 0.5, 0.3613], ["N", 0.0, 0.8333, 0.3613], ["N", 1.0, 0.3333, 0.3613], ["H", 0.3333, 1.0, 0.3397], ["H", 0.1667, 0.1667, 0.3397], ["H", 0.3333, 0.5, 0.3397], ["H", 0.5, 0.8333, 0.3397], ["H", 0.6667, 0.6667, 0.3397], ["H", 0.6667, 0.1667, 0.3397], ["H", 0.8333, 0.5, 0.3397], ["H", 0.0, 0.8333, 0.3397], ["H", 1.0, 0.3333, 0.3397], ["Ga", 0.9989, 0.4991, 0.0019], ["Ga", 0.1664, 0.8326, 0.9999], ["Ga", 0.9989, 0.9969, 0.9976], ["Ga", 0.1571, 0.326, 0.0019], ["Ga", 0.3277, 0.6641, 0.9998], ["Ga", 0.3323, 0.164, 0.9986], ["Ga", 0.4884, 0.4953, 0.9989], ["Ga", 0.6576, 0.8267, 0.9979], ["Ga", 0.4998, 0.0009, 0.0005], ["Ga", 0.6709, 0.3383, 0.0023], ["Ga", 0.8332, 0.6673, 0.0014], ["Ga", 0.8372, 0.1675, 0.9986], ["N", 0.1641, 0.6668, 0.014], ["N", 0.3327, 0.0001, 0.0133], ["N", 0.1672, 0.1625, 0.0133], ["N", 0.3256, 0.497, 0.014], ["N", 0.4943, 0.8322, 0.0132], ["N", 0.498, 0.3318, 0.0125], ["N", 0.6602, 0.6612, 0.0127], ["N", 0.8294, 0.996, 0.0113], ["N", 0.6677, 0.1668, 0.0134], ["N", 0.8349, 0.5017, 0.0152], ["N", 0.0017, 0.8341, 0.0138], ["N", 0.9941, 0.3326, 0.0153], ["Ga", 0.1666, 0.667, 0.0552], ["Ga", 0.3332, 0.0002, 0.0549], ["Ga", 0.1667, 0.1653, 0.0547], ["Ga", 0.3324, 0.4998, 0.0551], ["Ga", 0.4994, 0.8332, 0.0547], ["Ga", 0.499, 0.3331, 0.0546], ["Ga", 0.6655, 0.6659, 0.0544], ["Ga", 0.8329, 0.9994, 0.0537], ["Ga", 0.6674, 0.1665, 0.0549], ["Ga", 0.834, 0.5006, 0.0559], ["Ga", 0.0008, 0.8341, 0.0549], ["Ga", 0.9987, 0.333, 0.0558], ["N", 0.0, 0.5, 0.0687], ["N", 0.1667, 0.8333, 0.0687], ["N", 0.0, 0.0, 0.0687], ["N", 0.1667, 0.3333, 0.0687], ["N", 0.3333, 0.6667, 0.0687], ["N", 0.3333, 0.1667, 0.0687], ["N", 0.5, 0.5, 0.0687], ["N", 0.6667, 0.8333, 0.0687], ["N", 0.5, 0.0, 0.0687], ["N", 0.6667, 0.3333, 0.0687], ["N", 0.8333, 0.6667, 0.0687], ["N", 0.8333, 0.1667, 0.0687], ["Ga", 0.0, 0.5, 0.1102], ["Ga", 0.1667, 0.8333, 0.1102], ["Ga", 0.0, 0.0, 0.1102], ["Ga", 0.1667, 0.3333, 0.1102], ["Ga", 0.3333, 0.6667, 0.1102], ["Ga", 0.3333, 0.1667, 0.1102], ["Ga", 0.5, 0.5, 0.1102], ["Ga", 0.6667, 0.8333, 0.1102], ["Ga", 0.5, 0.0, 0.1102], ["Ga", 0.6667, 0.3333, 0.1102], ["Ga", 0.8333, 0.6667, 0.1102], ["Ga", 0.8333, 0.1667, 0.1102], ["N", 0.1667, 0.6667, 0.1238], ["N", 0.3333, 1.0, 0.1238], ["N", 0.1667, 0.1667, 0.1238], ["N", 0.3333, 0.5, 0.1238], ["N", 0.5, 0.8333, 0.1238], ["N", 0.5, 0.3333, 0.1238], ["N", 0.6667, 0.6667, 0.1238], ["N", 0.8333, 1.0, 0.1238], ["N", 0.6667, 0.1667, 0.1238], ["N", 0.8333, 0.5, 0.1238], ["N", 0.0, 0.8333, 0.1238], ["N", 1.0, 0.3333, 0.1238], ["Ga", 0.1667, 0.6667, 0.1653], ["Ga", 0.3333, 1.0, 0.1653], ["Ga", 0.1667, 0.1667, 0.1653], ["Ga", 0.3333, 0.5, 0.1653], ["Ga", 0.5, 0.8333, 0.1653], ["Ga", 0.5, 0.3333, 0.1653], ["Ga", 0.6667, 0.6667, 0.1653], ["Ga", 0.8333, 1.0, 0.1653], ["Ga", 0.6667, 0.1667, 0.1653], ["Ga", 0.8333, 0.5, 0.1653], ["Ga", 0.0, 0.8333, 0.1653], ["Ga", 1.0, 0.3333, 0.1653], ["N", 0.0, 0.5, 0.1789], ["N", 0.1667, 0.8333, 0.1789], ["N", 0.0, 0.0, 0.1789], ["N", 0.1667, 0.3333, 0.1789], ["N", 0.3333, 0.6667, 0.1789], ["N", 0.3333, 0.1667, 0.1789], ["N", 0.5, 0.5, 0.1789], ["N", 0.6667, 0.8333, 0.1789], ["N", 0.5, 0.0, 0.1789], ["N", 0.6667, 0.3333, 0.1789], ["N", 0.8333, 0.6667, 0.1789], ["N", 0.8333, 0.1667, 0.1789], ["Ga", 0.0, 0.5, 0.2204], ["Ga", 0.1667, 0.8333, 0.2204], ["Ga", 0.0, 0.0, 0.2204], ["Ga", 0.1667, 0.3333, 0.2204], ["Ga", 0.3333, 0.6667, 0.2204], ["Ga", 0.3333, 0.1667, 0.2204], ["Ga", 0.5, 0.5, 0.2204], ["Ga", 0.6667, 0.8333, 0.2204], ["Ga", 0.5, 0.0, 0.2204], ["Ga", 0.6667, 0.3333, 0.2204], ["Ga", 0.8333, 0.6667, 0.2204], ["Ga", 0.8333, 0.1667, 0.2204], ["N", 0.1667, 0.6667, 0.234], ["N", 0.3333, 1.0, 0.234], ["N", 0.1667, 0.1667, 0.234], ["N", 0.3333, 0.5, 0.234], ["N", 0.5, 0.8333, 0.234], ["N", 0.5, 0.3333, 0.234], ["N", 0.6667, 0.6667, 0.234], ["N", 0.8333, 1.0, 0.234], ["N", 0.6667, 0.1667, 0.234], ["N", 0.8333, 0.5, 0.234], ["N", 0.0, 0.8333, 0.234], ["N", 1.0, 0.3333, 0.234], ["H", 0.3333, 1.0, 0.2557], ["H", 0.1667, 0.1667, 0.2557], ["H", 0.3333, 0.5, 0.2557], ["H", 0.5, 0.8333, 0.2557], ["H", 0.6667, 0.6667, 0.2557], ["H", 0.6667, 0.1667, 0.2557], ["H", 0.8333, 0.5, 0.2557], ["H", 0.0, 0.8333, 0.2557], ["H", 1.0, 0.3333, 0.2557], ["O", 0.9141, 0.3519, 0.913], ["Y", 0.1799, 0.6848, 0.6574], ["Al", 0.5091, 0.3255, 0.6489], ["O", 0.7702, 0.1212, 0.788], ["Al", 0.8262, 0.5329, 0.6473], ["Al", 0.8587, 0.5272, 0.943], ["O", 0.7542, 0.9555, 0.7321], ["O", 0.9358, 0.8453, 0.6816], ["O", 0.3409, 0.2863, 0.9052], ["Al", 0.6667, 0.1891, 0.9482], ["Y", 0.9013, 0.8139, 0.9266], ["O", 0.8147, 0.5395, 0.6836], ["O", 0.2843, 0.6262, 0.9614], ["O", 0.5397, 0.9797, 0.6362], ["O", 0.45, 0.9432, 0.8535], ["O", 0.5817, 0.4875, 0.8656], ["O", 0.2226, 0.8477, 0.6871], ["O", 0.3631, 0.6833, 0.6366], ["O", 0.8203, 0.1934, 0.9593], ["Al", 0.0008, 0.3392, 0.9439], ["Al", 0.3613, 0.8513, 0.8876], ["O", 0.9852, 0.9097, 0.8329], ["Y", 0.3686, 0.4526, 0.8786], ["Al", 0.0024, 0.1587, 0.6485], ["O", 0.8553, 0.66, 0.9637], ["O", 0.2757, 0.8412, 0.7458], ["O", 0.3616, 0.1694, 0.6353], ["Y", 0.0548, 0.5396, 0.8811], ["Y", 0.2283, 0.201, 0.8054], ["O", 0.466, 0.6012, 0.9156], ["Y", 0.3648, 0.7483, 0.7763], ["O", 0.9506, 0.7013, 0.7887], ["O", 0.9253, 0.4184, 0.7705], ["O", 0.3145, 0.9635, 0.9071], ["Al", 0.9755, 0.864, 0.7957], ["O", 0.1238, 0.1808, 0.6766], ["Al", 0.7012, 0.9622, 0.8867], ["O", 0.0733, 0.2599, 0.9673], ["O", 0.5092, 0.0395, 0.9606], ["O", 0.0004, 0.4951, 0.9612], ["Al", 0.5299, 0.821, 0.6482], ["O", 0.8614, 0.1799, 0.6339], ["Y", 0.2775, 0.0388, 0.7522], ["Y", 0.3098, 0.3847, 0.6694], ["Al", 0.1661, 0.6755, 0.9404], ["O", 0.75, 0.8781, 0.9128], ["O", 0.2876, 0.6306, 0.8161], ["Al", 0.7455, 0.542, 0.8809], ["O", 0.6214, 0.2207, 0.9147], ["O", 0.5233, 0.0987, 0.8048], ["O", 0.8113, 0.431, 0.8722], ["O", 0.4546, 0.7158, 0.7347], ["O", 0.7281, 0.5258, 0.9184], ["O", 0.6678, 0.3638, 0.7388], ["O", 0.8589, 0.7258, 0.8764], ["Y", 0.9883, 0.0689, 0.7127], ["Al", 0.618, 0.7976, 0.7165], ["O", 0.3332, 0.1433, 0.9574], ["Al", 0.2169, 0.4573, 0.8265], ["O", 0.3494, 0.4062, 0.8298], ["O", 0.3397, 0.4553, 0.712], ["O", 0.5286, 0.8779, 0.9024], ["Al", 0.763, 0.2746, 0.8907], ["Al", 0.3795, 0.0044, 0.8266], ["O", 0.2703, 0.8556, 0.8057], ["O", 0.8301, 0.6872, 0.6337], ["O", 0.1714, 0.8479, 0.6338], ["Al", 0.0515, 0.3569, 0.7707], ["Y", 0.5725, 0.4715, 0.8175], ["O", 0.989, 0.1903, 0.7522], ["O", 0.6878, 0.6782, 0.7141], ["Al", 0.829, 0.0383, 0.7653], ["O", 0.4165, 0.4416, 0.9619], ["Al", 0.8508, 0.6944, 0.7028], ["O", 0.9974, 0.0015, 0.6319], ["Al", 0.6677, 0.7466, 0.7898], ["Al", 0.3311, 0.5186, 0.9415], ["O", 0.12, 0.01, 0.7806], ["Al", 0.3425, 0.994, 0.9435], ["Y", 0.1571, 0.1685, 0.9338], ["O", 0.146, 0.3206, 0.6335], ["O", 0.0097, 0.9765, 0.9596], ["Y", 0.6498, 0.0086, 0.8265], ["O", 0.108, 0.3223, 0.8032], ["O", 0.1793, 0.4545, 0.8624], ["O", 0.1895, 0.7683, 0.8627], ["O", 0.6771, 0.3689, 0.6349], ["O", 0.9795, 0.5328, 0.6351], ["O", 0.5754, 0.5783, 0.7748], ["O", 0.8601, 0.0206, 0.672], ["Al", 0.8464, 0.8625, 0.6514], ["O", 0.6953, 0.3556, 0.9623], ["O", 0.008, 0.6485, 0.9214], ["Y", 0.1401, 0.9423, 0.8695], ["O", 0.4607, 0.322, 0.6838], ["O", 0.2019, 0.5127, 0.7579], ["O", 0.2152, 0.835, 0.9608], ["O", 0.7472, 0.128, 0.8732], ["O", 0.2548, 0.6874, 0.9082], ["O", 0.5743, 0.8519, 0.6839], ["Y", 0.6798, 0.2564, 0.7776], ["Al", 0.817, 0.8067, 0.8486], ["O", 0.7342, 0.4231, 0.8062], ["O", 0.1663, 0.0361, 0.7163], ["Y", 0.1853, 0.0027, 0.668], ["O", 0.1722, 0.3967, 0.9247], ["O", 0.4796, 0.4601, 0.6348], ["O", 0.7109, 0.6934, 0.8218], ["O", 0.2892, 0.09, 0.8376], ["O", 0.1728, 0.6016, 0.7043], ["O", 0.8436, 0.2615, 0.6988], ["Y", 0.5203, 0.3558, 0.931], ["Al", 0.1887, 0.7084, 0.8276], ["O", 0.0241, 0.5581, 0.8276], ["Y", 0.5211, 0.4461, 0.7362], ["Al", 0.5755, 0.779, 0.926], ["Al", 0.2894, 0.5681, 0.7254], ["O", 0.6809, 0.8234, 0.6335], ["O", 0.0571, 0.0015, 0.9032], ["Y", 0.8731, 0.44, 0.7206], ["Y", 0.7182, 0.0996, 0.6715], ["Al", 0.9142, 0.5372, 0.7989], ["O", 0.7275, 0.8971, 0.8549], ["Al", 0.1603, 0.7517, 0.7185], ["O", 0.3913, 0.2603, 0.7718], ["O", 0.8377, 0.8927, 0.7811], ["O", 0.5994, 0.7798, 0.9619], ["O", 0.9796, 0.6843, 0.7238], ["O", 0.5729, 0.8332, 0.7949]]}, "definitions": "The barrier for holes is the channel's valence edge less the insulator's, and that for electrons is the insulator's conduction edge less the channel's. By our own rule, the glass's valence edge passes over one filled level for every 20 anions, which in oxides usually puts it 0.2 to 0.7 eV under the highest, and with nitrogen can put it further. Its conduction edge passes over up to as many empty levels that are spread over fewer than ten atoms.", "run_times": ["r²SCAN and HSE06 on the channel's crystal (4 atoms): 11 s on 16 vCPUs (Intel Xeon).", "melt, quench and vibrations of the glass with PET-MAD, 6 runs (110 atoms): 780 to 2,327 s each on 4 vCPUs (AMD EPYC, Intel Xeon).", "r²SCAN relaxation of the glass in the DFT code, 6 runs (110 atoms): 88 to 298 s each on 16 vCPUs (AMD EPYC, Intel Xeon).", "levels of the glass in the DFT code, once with HSE06 and twice with dielectric-dependent PBE0, 6 runs (110 atoms): 151 to 569 s each on 16 vCPUs (AMD EPYC).", "melt and quench of the insulator on the channel with PET-MAD, 10 runs (297 atoms): 624 to 1,749 s each on 16 vCPUs (AMD EPYC, Intel Xeon).", "r²SCAN relaxation of the stack in the DFT code, 10 runs (387 atoms): 371 to 1,001 s each on 16 vCPUs (AMD EPYC, Intel Xeon)."]}